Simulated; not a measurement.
{"formula": "SrHfNi10", "space_group": "Pmmm", "property": "orbital make-up of the electronic states", "method": {"name": "r²SCAN, with Löwdin's projections of the states", "program": "our DFT code", "known_error": "In our tests on 61 crystals, our DFT code and VASP agreed within 0.05 eV on a centre and 1 point on a share nine times in ten, but another choice of orbitals often changes a share by 10 to 60% of itself, and typically moves a centre by 0.1 eV, or by 0.3 for an early metal's d and 0.7 for a metal's p."}, "notes": ["Our DFT code projects the states on free atoms' orbitals, made orthogonal by Löwdin's method, and our own script averages over energy, so counts and shares are approximate.", "A shell's centre is the mean energy of the middle 80% of its filled states, over all its element's atoms, and its marks are the means around their 10% and 90% points. Its count includes its share of the bonds, so a formally empty shell has one too.", "Energies are from the Fermi level, and states are counted down to −12 eV, or −17 for Hf 5d. A shell may have gaps between its marks, so its centre is a mean and needn't be a level. Weight in a distant band can pull a mark far out, and the centre too.", "Densities of states are of both spins, and are converged to about 5%, except beside narrow peaks and in dips. Those at the Fermi level are averaged over about 0.1 eV, so beside a steep edge they take in its tail.", "The rest of the states lies in shells that aren't named, such as most elements' outer s, or in no orbital, as between the atoms. Most metals' empty p shells aren't projected on, so their neighbours' counts and shares take in part of that weight.", "The empty d shell of Sr is projected on for the shares, and not for the counts.", "The d shell of Sr is wide enough to take in part of the neighbours' states, so its weight at the Fermi level can be too high.", "These states are calculated without spin–orbit coupling, which would split Hf 5d.", "The remaining notes are on the crystal's structure and ground state.", "r²SCAN can give a metal moments that are too large, or that the real one lacks, and can choose the wrong order."], "values": {"filled_shells": {"Hf 5d": {"electrons_per_atom": 3.0, "centre_eV": -3.05, "lower_mark_eV": -5.2, "upper_mark_eV": -0.9}, "Ni 3d": {"electrons_per_atom": 8.9, "centre_eV": -1.99, "lower_mark_eV": -3.7, "upper_mark_eV": -0.6}}, "states_at_the_fermi_level_per_eV_per_atom": 0.76, "mean_states_per_eV_per_atom_in_ranges_from_the_fermi_level": {"−1.5 to 0 eV": 2.06, "−0.3 to 0 eV": 0.87, "0 to 0.3 eV": 0.72, "0 to 1.5 eV": 0.6}, "shares_at_the_fermi_level_percent": {"Ni 3d": 80, "Hf 5d": 4, "Sr 4d": 2, "the rest": 13}, "states_at_the_fermi_level_per_eV_per_atom_of_its_element": {"Sr 4d": 0.22, "Hf 5d": 0.39, "Ni 3d": 0.73}}, "structure": {"cell": {"a": 3.91, "b": 4.828, "c": 8.418}, "sites": [["Sr", "1a", 0, 0, 0], ["Hf", "1g", 0, 0.5, 0.5], ["Ni", "1d", 0.5, 0, 0.5], ["Ni", "1f", 0.5, 0.5, 0], ["Ni", "2q", 0, 0, 0.3453], ["Ni", "2r", 0, 0.5, 0.1863], ["Ni", "4v", 0.5, 0.2588, 0.2653]], "relaxed_in": "r²SCAN", "starting_structure": "a calculated one from the Alexandria database"}, "ground_state": {"method": "r²SCAN", "program": "our DFT code", "energy_above_hull_meV_per_atom": 57, "magnetic_order": "ferromagnetic"}, "notes_on_the_results": {"notes": ["Within 1.5 eV of the Fermi level the density of states, per eV and atom and averaged over about 0.1 eV, is highest (2.79) at −0.95 eV. Within 1.5 eV of the Fermi level it is lowest (0.42) at +0.80 eV."]}, "run_times": {"this_property": ["Our DFT code, r²SCAN single point with density of states, 2 runs (12 atoms, 360 k-points, 1,904-point k-mesh for the density of states, spin-polarised): 69 s to 1.9 min each on 16 vCPUs (AMD EPYC).", "Of these, the runs added for the analysis of the shells (methods run: r²SCAN) used 30 vCPU-minutes.", "Of these, the runs added for the analysis of the Fermi level (methods run: r²SCAN) used 18 vCPU-minutes.", "A calculation may also rest on runs that weren't added for it."]}}